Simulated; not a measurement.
{"formula": "SrLa5N6", "space_group": "C2/m", "property": "orbital make-up of the electronic states", "method": {"name": "r²SCAN, with Löwdin's projections of the states", "program": "our DFT code", "known_error": "In our tests on 61 crystals, our DFT code and VASP agreed within 0.05 eV on a centre and 1 point on a share nine times in ten, but another choice of orbitals often changes a share by 10 to 60% of itself, and typically moves a centre by 0.1 eV, or by 0.3 for an early metal's d and 0.7 for a metal's p."}, "notes": ["Our DFT code projects the states on free atoms' orbitals, made orthogonal by Löwdin's method, and our own script averages over energy, so counts and shares are approximate.", "A shell's centre is the mean energy of the middle 80% of its filled states, over all its element's atoms, and its marks are the means around their 10% and 90% points. Its count includes its share of the bonds, so a formally empty shell has one too.", "What a shell has below the lowest energy that is counted, as in the 2s bands of N, O and F, is left out, so its count can be short.", "Energies are from the Fermi level, and states are counted down to −12 eV. A shell may have gaps between its marks, so its centre is a mean and needn't be a level. Weight in a distant band can pull a mark far out, and the centre too.", "Densities of states are of both spins, and are converged to about 5%, except beside narrow peaks and in dips. Those at the Fermi level are averaged over about 0.1 eV, so beside a steep edge they take in its tail.", "The rest of the states lies in shells that aren't named, such as most elements' outer s, or in no orbital, as between the atoms. Most metals' empty p shells aren't projected on, so their neighbours' counts and shares take in part of that weight.", "The empty d shell of Sr is projected on for the shares, and not for the counts.", "The d shells of Sr and La are wide enough to take in part of the neighbours' states, so their weight in the filled states and at the Fermi level can be too high.", "The f shell of La is empty in the free atom, so its count is mixed in from other states, and its weight in the filled states and at the Fermi level depends much on the projection."], "values": {"filled_shells": {"La 5d": {"electrons_per_atom": 1.6, "centre_eV": -1.56, "lower_mark_eV": -7.9, "upper_mark_eV": -0.4}, "La 4f": {"electrons_per_atom": 0.2, "centre_eV": -0.8, "lower_mark_eV": -5.0, "upper_mark_eV": -0.1}, "N 2p": {"electrons_per_atom": 4.0, "centre_eV": -0.97, "lower_mark_eV": -1.9, "upper_mark_eV": -0.2}}, "states_at_the_fermi_level_per_eV_per_atom": 0.77, "mean_states_per_eV_per_atom_in_ranges_from_the_fermi_level": {"−1.5 to 0 eV": 1.39, "−0.3 to 0 eV": 1.5, "0 to 0.3 eV": 0.28, "0 to 1.5 eV": 0.076}, "shares_at_the_fermi_level_percent": {"N 2p": 77, "La 5d": 8, "La 4f": 5, "Sr 4d": 2, "the rest": 8}, "states_at_the_fermi_level_per_eV_per_atom_of_its_element": {"Sr 4d": 0.19, "La 5d": 0.14, "La 4f": 0.089, "N 2p": 1.19}}, "structure": {"cell": {"a": 6.501, "b": 11.184, "c": 6.496, "beta": 110.04}, "sites": [["Sr", "2a", 0, 0, 0], ["La", "2d", 0, 0.5, 0.5], ["La", "4g", 0, 0.333, 0], ["La", "4h", 0, 0.1671, 0.5], ["N", "4i", 0.2646, 0, 0.743], ["N", "8j", 0.2393, 0.3249, 0.7437]], "relaxed_in": "r²SCAN", "starting_structure": "a calculated one from the Alexandria database"}, "ground_state": {"method": "r²SCAN", "program": "our DFT code", "energy_above_hull_meV_per_atom": 50, "magnetic_order": "none"}, "notes_on_the_results": {"notes": ["Within 1.5 eV of the Fermi level the density of states, per eV and atom and averaged over about 0.1 eV, is highest (1.71) at −0.40 eV. It stays above half of that from −1.98 to −0.03 eV, which reaches beyond those 1.5 eV. Unaveraged, it is under 0.002, as in a gap or a very light band, from about +0.28 to +1.03 eV.", "The remaining notes are on the crystal's structure and ground state.", "The ground state's Fermi level lies about 0.3 eV below a gap of about 0.7 eV, with 1 hole between them for every 12 atoms."]}, "run_times": {"this_property": ["Our DFT code, r²SCAN single point with density of states, 2 runs (12 atoms, 294 k-points, 1,584-point k-mesh for the density of states): 53 s each on 16 vCPUs (AMD EPYC).", "Of these, the runs added for the analysis of the shells (methods run: r²SCAN) used 14 vCPU-minutes.", "Of these, the runs added for the analysis of the Fermi level (methods run: r²SCAN) used 14 vCPU-minutes.", "A calculation may also rest on runs that weren't added for it."]}}